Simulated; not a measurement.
{"formula": "AgPbBiF6", "space_group": "P-31c", "property": "spin–orbit splittings at the band edges", "method": {"name": "r²SCAN with spin–orbit coupling", "program": "dft", "known_error": "In our tests on 11 semiconductors with no atom heavier than tellurium, r²SCAN's split-off energies were typically 5% under the measured ones (in Carrier and Wei, arXiv:cond-mat/0403409), while its gaps are usually too narrow, and its spin splittings have had only one test against measurement (Sakano et al., arXiv:1205.3005)."}, "notes": ["The bands, and so the gap, were made self-consistent with spin–orbit coupling, with no atom moved.", "The crystal has an inversion, which with time reversal keeps every level twofold, so no band's spins are split.", "Coordinates of k are in the reciprocal axes of the conventional cell.", "The remaining notes are on the crystal's structure and ground state.", "r²SCAN puts Cu's and Ag's filled d levels too high, so such a compound's gap is typically 1 to 2 eV too narrow, and can close.", "With spin–orbit coupling a gap in r²SCAN is usually too narrow, so it needn't be nearer the real one than the gap without."], "structure": {"cell": {"a": 6.127, "c": 10.254}, "sites": [["Ag", "2c", "1/3", "2/3", 0.25], ["Pb", "2b", 0, 0, 0], ["Bi", "2d", "2/3", "1/3", 0.25], ["F", "12i", 0.0241, 0.3481, 0.6321]], "relaxed_in": "r²SCAN", "starting_structure": "a calculated one from the Alexandria database"}, "values": {"r²SCAN_gap_without_the_coupling_eV": 3.65, "r²SCAN_gap_with_the_coupling_eV": 3.12, "valence_top_at": "near k = (0.67, −0.33, 0.42)", "conduction_bottom_at": "M", "valence_spin_splitting_meV": 0, "valence_spin_splitting_coefficient_α_eV_Å": 0, "conduction_spin_splitting_meV": 0, "conduction_spin_splitting_coefficient_α_eV_Å": 0}, "ground_state": {"method": "r²SCAN", "program": "dft", "energy_above_hull_meV_per_atom": 102, "magnetic_order": "none"}, "notes_on_the_results": {"notes": ["Without the coupling, neither edge is a threefold level that lies clear of the other bands, so no split-off energy is given."]}, "run_times": {"this_property": ["r²SCAN+SOC single point with band energies (18 atoms, 48 k-points, with a search for the band edges over many further k-points): 12 s on 16 vCPUs (Intel Xeon)."]}}